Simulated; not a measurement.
{"title": "Mg dissolved in Zr", "series": ["Guests in Zr, on the host's site", "Mg in elemental metals, on the host's site"], "method": "Plane-wave PAW DFT in our DFT code, in a neutral periodic cell of the ideal crystal, of fixed size, at 0 K, with no zero-point energy or spin–orbit coupling. The learned potential PET-MAD-S 1.6 proposed starting structures, and gives none of the values. r²SCAN relaxed them with quicker settings: a 2×2×2 k-mesh, a smearing of 0.2 eV, coarser grids, larger cores for a host's late metals, and plane waves that fade out around 390 eV. r²SCAN's energies are single points at those structures, on a 5×5×4 mesh (interpolated from a coarser one) with that cutoff at 390 eV and a search for lower electronic and magnetic states, and are extrapolated from a smearing of 0.1 eV to none. PBEsol, RPBE and optB86b-vdW gave single points on the coarse mesh, with spin only where r²SCAN has moments and with those structures stretched to each one's own lattice, and take r²SCAN's correction for the mesh.", "definitions": "A solution energy is that of putting one guest atom in the crystal, and is positive where that costs energy. The guest comes from hexagonal close-packed Mg. A removed host atom joins the host. A relaxation volume is by how much the defect would swell the crystal at a fixed shape (which the bulk modulus also assumes), from the cell's pressure. The strain energy is roughly what that swelling would take off the solution energy, and hasn't been taken off. A route's highest saddle includes the making of any vacancy, and so is its activation energy in equilibrium, along its easiest direction. Routes and sites that aren't listed aren't compared, and may be lower.", "known_errors": "These solution energies haven't been checked against measurements. In metals, solutes' activation energies by vacancies were on average 6% off the measured ones, and their differences 74%. That misses our mark for the differences. In tests, a final mesh 1.6 times as dense moved 9 solution energies by 0.03 eV on average (0.9% of their size, and 0.06 eV at most). Cells of twice the size moved 15 solution energies by 0.05 eV on average (1.4% of their size, and 0.19 eV at most). VASP in our DFT code's place moved 9 solution energies by 0.01 eV on average (0.3% of their size, and 0.03 eV at most).", "host": {"name": "Zr", "structure": "hexagonal close-packed", "space_group": "P6_3/mmc (194)", "r²SCAN lattice constants, Å": [3.245, 3.245, 5.155], "r²SCAN bulk modulus, GPa": 95, "supercell": "96 sites, at least 12.98 Å from their images"}, "sites": {"on the Zr site": {"solution energy, eV": {"r²SCAN": 0.12, "PBEsol": 0.12, "RPBE": 0.11, "optB86b-vdW": 0.13}, "agreement": "r²SCAN, PBEsol, RPBE and optB86b-vdW put it from 0.11 to 0.13 eV, a spread of 17% of r²SCAN's value.", "in r²SCAN": {"guest's nearest atoms' distances, Å": {"Zr": [3.18, 3.18, 3.18, 3.18, 3.18, 3.18, 3.23, 3.23, 3.23, 3.23, 3.23, 3.23]}, "guest's moment, μB": 0.0, "relaxation volume, Å³": -2.9, "those distances in the perfect crystal, Å": {"Zr": [3.19, 3.19, 3.19, 3.19, 3.19, 3.19, 3.24, 3.24, 3.24, 3.24, 3.24, 3.24]}, "guest's distance from the site, Å": 0.0, "largest move of a host atom, Å": 0.05, "strain energy of the fixed cell, eV": 0.0, "atoms around the guest (x y z from it, Å)": "Zr -1.62 -0.94 2.57; Zr 0.01 1.88 2.57; Zr 0.01 1.88 -2.57; Zr -1.62 -0.94 -2.57; Zr 1.63 -0.94 2.57; Zr 1.63 -0.94 -2.57; Zr -1.59 -2.81 0.00; Zr 3.23 0.03 0.00; Zr -1.64 2.79 0.00; Zr 1.64 2.78 0.00; Zr 1.59 -2.81 0.00; Zr -3.23 0.02 0.00"}}}, "compared": {"each route's highest saddle over the guest on its lowest site, eV": {"by vacancies": {"r²SCAN": 3.08, "PBEsol": 2.82, "RPBE": 2.75, "optB86b-vdW": 2.81}}}, "run_times": ["r²SCAN relaxation of the perfect supercell, in our DFT code (96 atoms): 91 s on 16 vCPUs (AMD EPYC).", "r²SCAN single points at the full cutoff, on the fine mesh with a search for lower electronic states, and on the coarse mesh, in our DFT code (96 atoms): 557 s on 16 vCPUs (AMD EPYC).", "single points in PBEsol, RPBE, optB86b-vdW, in our DFT code (96 atoms): 147 s on 8 vCPUs (AMD EPYC).", "relaxations of a reference crystal or molecule in each functional, in our DFT code, 4 runs (2 atoms): 6 to 13 s each on 8 vCPUs (AMD EPYC).", "a search for single sites' forms with the learned potential PET-MAD-S 1.6, which only proposes structures (96 atoms): 52 s on 4 vCPUs (AMD EPYC).", "r²SCAN relaxations of one site, in our DFT code (96 atoms): 156 s on 8 vCPUs (AMD EPYC 9755).", "r²SCAN single points at the full cutoff, on the fine mesh with a search for lower electronic states, and on the coarse mesh, in our DFT code (96 atoms): 41 s on one H100.", "single points in PBEsol, RPBE, optB86b-vdW, in our DFT code (96 atoms): 20 s on one H100."]}